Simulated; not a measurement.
{"material": "amorphous Al₅₂Ti₂₆Zr₁₃Bi₉ oxide", "nominal_atomic_percent": {"Al": 19.29, "Bi": 3.34, "O": 62.89, "Ti": 9.65, "Zr": 4.82}, "how_its_cells_were_made": "The learned potential PET-MAD-S 1.6 cooled 6 melts of about 100 atoms (starting temperature 3300 to 3800 K) at 72 to 83 K/ps, with its pressure corrected to DFT's, to 45% of their starting temperature, and then to 300 K in a few ps. VASP, in r²SCAN+rVV10 without spin, then relaxed each glass's atoms and volume at 0 K. Springs kept the hot anions from pairing. So fast a quench leaves more disorder than a real glass has, and the composition may really crystallise or unmix.", "cells": 6, "density": {"method": "The volume that VASP's r²SCAN+rVV10 gave after the learned potential's quench.", "known_error": "It was 4% from the measured density (root mean square) in 45 oxide glasses and dense films.", "g_per_cm3": 4.43}, "thermal_conductivity": {"method": "Calculated by the harmonic theory of Allen and Feldman, in r²SCAN+rVV10 without spin, by our plane-wave PAW DFT code. That relaxed each cell's atoms again at its volume, to 0.003 eV/Å, and found its force constants by perturbation theory, at 500 eV and Γ. They were interpolated to 4×4×4 wavevectors, with the long-ranged forces of the Born charges. A mode's diffusivity sums its couplings to the others by the heat flux, and we gave that sum's delta function a Gaussian's standard deviation of 1.3 to 1.4 meV, which is four spacings of the lower half of the modes. The modes have Bose–Einstein statistics, and the structure is frozen at every temperature. Anharmonicity, the long free paths of sound waves, any electrons' heat and a film's interfaces are left out.", "known_error": "It usually reads low, and it failed its check on films. For about 55 bulk oxide glasses at room temperature, it gave a median 0.8 of the measured value, and 0.65 to 1.1 for eight in ten. About a quarter of those were measured as diffusivities, which we multiplied by our own heat capacities. For 19 oxide and nitride films the median was 0.8 too, but that range was 0.5 to 1.6, and it predicted the changes between one laboratory's films no better than assuming none. In–Zn and In–Ga–Zn oxides read 0.45 to 0.75, and no oxide of Hf or Zr could be checked. Other temperatures are nearly unchecked, and the cold values can be much lower still, as Si₃N₄'s was at 100 K.", "numerical_tests": "In tests on three to fourteen oxide cells each, other k-points, a higher cutoff or HSE06 moved the value at 300 K by under 2%. Twice the atoms moved Al₂O₃'s by 2%, and SiO₂'s by −1 ± 8%. VASP's force constants, with our own sum, agreed within 3% in two cells.", "at_300_k_w_per_m_k": 1.1, "its_standard_error_over_the_cells": 0.02, "by_cell_at_300_k_w_per_m_k": {"1": 1.06, "2": 1.05, "3": 1.17, "4": 1.09, "5": 1.13, "6": 1.06}, "thermal_diffusivity_at_300_k_mm2_per_s": 0.443, "by_temperature_w_per_m_k": {"100 K": 0.44, "150 K": 0.68, "200 K": 0.863, "250 K": 0.997, "300 K": 1.1, "400 K": 1.22, "500 K": 1.29, "600 K": 1.34}}, "minimum_thermal_conductivity": {"method": "Cahill and Pohl's formula, for comparison, with the speeds of sound from Voigt's averages of VASP's r²SCAN+rVV10 elastic constants. For those a learned potential proposed how the ions follow a strain.", "known_error": "For about 75 oxides and nitrides, the value at 300 K was a median 1.0 times the measured one, and 0.7 to 1.6 for eight in ten. Such cells' Young's moduli average about a fifth under the measured ones, so the speeds are probably a tenth low.", "longitudinal_and_transverse_speeds_km_per_s": [6.11, 3.31], "at_300_k_w_per_m_k": 1.2, "at_high_temperature_w_per_m_k": 1.4}, "thermodynamics": {"method": "Our harmonic sums over the same r²SCAN+rVV10 modes of our DFT code, at constant volume.", "known_error": "They weren't checked against measurements. They leave out anharmonicity, expansion, the glass transition and the configurational entropy.", "heat_capacity_j_per_g_k": {"100 K": 0.191, "150 K": 0.313, "200 K": 0.415, "250 K": 0.496, "300 K": 0.558, "400 K": 0.64, "500 K": 0.688, "600 K": 0.718}, "vibrational_entropy_at_300_k_j_per_k_and_mole_of_atoms": 16.2, "zero_point_energy_mev_per_atom": 79.8}, "vibrations": {"method": "Our sums over the same harmonic r²SCAN+rVV10 modes and Allen–Feldman diffusivities of our DFT code, with the cells pooled. A participation ratio is 1 where all atoms share a mode's energy equally.", "known_error": "They weren't checked against measurements. In four cells of various glasses, VASP's wavenumbers agreed within about 5 cm⁻¹ (root mean square). So small a cell describes the lowest band poorly, and overstates a localised mode's participation ratio.", "columns": ["per cent of the modes", "their mean diffusivity in mm²/s", "per cent of the conductivity at 300 K", "their mean participation ratio at Γ", "per cent of the infrared intensity at Γ, by the Born charges of every cell"], "by_wavenumber_per_cm": {"0 to 50": [0.9, 1.077, 3.2, 0.06, 0.1], "50 to 100": [4.7, 0.492, 7.3, 0.12, 0.9], "100 to 150": [5.8, 0.529, 9.7, 0.34, 1.4], "150 to 200": [7.3, 0.534, 11.9, 0.41, 2.6], "200 to 250": [7.7, 0.509, 11.6, 0.46, 3.4], "250 to 300": [8.1, 0.492, 11.1, 0.47, 5.3], "300 to 350": [7.8, 0.471, 9.7, 0.49, 7.1], "350 to 400": [7.2, 0.426, 7.7, 0.47, 8.1], "400 to 450": [7.0, 0.4, 6.5, 0.44, 8.7], "450 to 500": [6.7, 0.385, 5.5, 0.42, 9.6], "500 to 550": [6.2, 0.349, 4.2, 0.4, 9.0], "550 to 600": [5.5, 0.325, 3.2, 0.37, 10.1], "600 to 650": [5.0, 0.289, 2.3, 0.35, 8.0], "650 to 700": [4.4, 0.281, 1.8, 0.3, 7.3], "700 to 750": [4.2, 0.279, 1.5, 0.27, 7.2], "750 to 800": [3.7, 0.274, 1.1, 0.23, 3.7], "800 to 850": [3.5, 0.271, 0.9, 0.2, 3.1], "850 to 900": [2.9, 0.238, 0.6, 0.16, 2.5], "900 to 950": [1.2, 0.198, 0.2, 0.07, 1.4], "950 to 1000": [0.3, 0.159, 0.0, 0.02, 0.3]}}, "dielectric_response": {"method": "Perturbation theory in r²SCAN+rVV10 by our DFT code, on a shifted 2×2×2 mesh, with the ions' part from the harmonic modes at Γ. One soft mode can dominate that part in a cell, so these are medians over every cell.", "known_error": "These weren't themselves checked against measurements. In 356 oxide cells both constants were a median 2% above those of a method in VASP, whose static constant erred by about 25% against measured oxides. That one was 1.6 to 1.8 times too high for five of nine films with much La or Zr, and only 0.4 to 0.6 of the four highest measured constants, those of Nb₂O₅, SrTa₂O₆, LaLuO₃ and a bismuth borate.", "electronic_dielectric_constant": 4.01, "static_dielectric_constant": 16.7, "mean_born_charges_e": {"Al": 3.05, "Bi": 4.11, "O": -2.22, "Ti": 4.5, "Zr": 4.99}}, "run_times": ["r²SCAN+rVV10 relaxation, perturbation theory with a field and Allen–Feldman sums in our DFT code, 6 runs (97 to 102 atoms): 403 to 554 s each on 16 vCPUs (AMD EPYC)."]}